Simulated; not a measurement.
{"property": "adsorption energy", "adsorbate": "Pt(MeCp)Me3", "adsorbate_name": "trimethyl(methylcyclopentadienyl)platinum", "adsorbate_formula": "C9H16Pt", "surface": "TiN(111), with a full layer of NH in the places of the next N", "series": ["Adsorption of Pt(MeCp)Me3 on NHx-ended nitrides, changing the nitride", "Adsorption of Pt(MeCp)Me3 on TiN(111), changing how the surface is ended"], "definition": "The energy of the slab with one adsorbate, less those of the relaxed clean slab and the free adsorbate, so that a negative one means binding. It has no zero-point, thermal or spin–orbit term.", "method": "Plane-wave PAW DFT, with a dipole correction and Gaussian smearing of 0.2 eV, extrapolated to none. r²SCAN+rVV10 relaxed the slabs at a cutoff of 570 eV with a shifted 2×2 mesh, and their energies are single points with a shifted 3×3 mesh. rev-vdW-DF2 and vdW-DF2 each relaxed the lowest structure and its references again, with no search of its own (so a looser form may be lower in it) and with the slab scaled to its own lattice, at 510 eV (570 for vdW-DF2). The free adsorbate is in a box, at Γ with 0.01 eV of smearing, relaxed from a conformer that the learned potential OrbMol chose. The DFT code's cutoffs are the middle of a smooth edge, and its single points have its search for lower electronic states. The slab's runs have no spin.", "slab": "The slab was cut from the bulk crystal, with 7 atomic layers, of which 4 are Ti. The lowest 3 are held at the bulk's places. A held layer of O covers its back. Its cell has 48 Ti, 48 N, 12 H and 12 O, and one adsorbate on one side, which is 1.08 per nm².", "search": "The learned potential PET-MAD with D3 and another learned potential proposed poses from 240 starts and 48 further moves. DFT took a few steps in 14 trials, and went on to relax 4. The search was for the whole molecule, and didn't look for its reactions, whose products may lie much lower. A further search with PET-MAD, from 80 more starts, let the molecule's ligands slip on its metal, and DFT's trials include its best whole poses. Starts were put in contact, so a barrier may lie between the gas and a structure here.", "known_errors": "This sort of face wasn't checked against measurements. On others r²SCAN+rVV10 mostly bound small adsorbates too strongly, with mean errors of 23% for atoms, radicals and CO on bare metals, 31% for other molecules there and 41% on bare conducting compounds. Against the RPA on its own structures, on Cu, Ru, Mo and TiN, r²SCAN+rVV10 bound molecules more strongly by 0.42 eV on average (44%, in 38 cases), and atoms and radicals by 0.45 eV (12%, in 17). rev-vdW-DF2 did so by 21% and 13%. In 70 random cases, two searches that were at least as thorough as this one differed by over 0.05 eV in five (by up to 1.2 eV, or about 50%), and in a sixth only one of them found a minimum with the molecule whole. So a lower structure is missed in a few per cent or more. In 25 cases, 1.3 to 2 times the area moved the energy by 0.02 eV on average (1%), and 0.19 at most. On ten metallic faces two more held layers moved CO's and O's energies by 0.06 eV on average (2%), and by 0.13 at most.", "notes": ["The full, ordered layer is an idealised ending."], "adsorption_energy_eV": {"r²SCAN+rVV10": -0.73, "rev-vdW-DF2": -0.62, "vdW-DF2": -0.63}, "agreement": "The 3 functionals agree on the sign. They span 0.11 eV, or 15% of r²SCAN+rVV10's value.", "log10_of_the_desorption_rate_per_s": {"about": "Only an estimate, which takes the binding energy for the barrier. Its prefactor of 1e16 per second is assumed, and could be off by two or three powers of ten. Each 0.1 eV of error in the energy is about another, and r²SCAN+rVV10 mostly binds too strongly, so the true rate is probably higher, and may lie outside the range. A reaction may come first.", "150 °C": {"r²SCAN+rVV10": 7, "range_over_the_functionals": [7, 9]}, "300 °C": {"r²SCAN+rVV10": 10, "range_over_the_functionals": [10, 11]}}, "in_r²SCAN+rVV10": {"geometry": {"about": "A bond here is a distance within 0.4 Å of the sum of two covalent radii, or 0.3 Å with H.", "binding": "No atom of it is within bonding distance of the surface, and it has no ordinary hydrogen bond.", "pair_that_comes_nearest_to_a_bond_ang": {"adsorbate H to surface H": 2.02}, "height_of_its_lowest_C_over_the_outermost_N_ang": 3.04, "largest_move_in_the_slab_but_for_H_ang": {"Ti": 0.02}, "shortest_distance_to_its_periodic_images_ang": 4.09}, "parts_of_the_energy_eV": {"straining_the_slab": 0.03, "straining_the_adsorbate": 0.0, "between_its_periodic_images_without_the_slab": -0.03, "joining_the_two_in_those_shapes": -0.73}, "rVV10's_term_within_the_whole_eV": -0.56, "bader_charges_e": {"net_on_the_adsorbate's_atoms": 0.0}, "dipole_of_the_free_adsorbate_debye": 1.8, "work_function_clean_and_covered_eV": [2.49, 2.58], "structure": {"about": "In Å, from the slab's nearest atom, with z along the outward normal.", "cell_ang": [[10.347, 0.0, 0.0], [-5.174, 8.961, 0.0], [0.0, 0.0, 31.0]], "adsorbate": ["Pt 0.17 3.18 3.21", "C -0.96 1.52 2.04", "C 0.00 0.87 2.88", "C 1.14 0.02 2.42", "C -0.34 1.15 4.23", "C -1.52 1.96 4.24", "C -1.90 2.18 2.89", "H -0.97 1.49 0.96", "H 1.92 -0.04 3.18", "H 1.58 0.41 1.50", "H 0.80 -1.00 2.21", "H 0.19 0.79 5.10", "H -2.04 2.33 5.11", "H -2.74 2.77 2.55", "C 2.05 3.37 2.40", "H 2.70 2.63 2.87", "H 2.47 4.36 2.56", "H 1.99 3.18 1.33", "C 0.91 4.31 4.76", "H 1.69 3.75 5.28", "H 0.10 4.53 5.46", "H 1.33 5.25 4.40", "C -0.27 5.00 2.34", "H -0.90 5.58 3.02", "H 0.63 5.56 2.12", "H -0.82 4.81 1.41"], "nearest_atoms_of_the_slab": ["H 0.00 0.00 0.00", "H -2.75 1.62 0.01", "H 2.58 4.67 0.01", "H 0.00 6.15 0.01", "H 2.65 1.66 0.02", "H 0.02 3.19 0.02", "H -2.64 4.65 0.02", "H 2.59 -1.38 0.02", "N -2.61 1.65 -1.00", "N -0.01 0.15 -1.00", "N -0.01 3.15 -0.99", "N 2.57 4.65 -1.00", "N 2.57 1.65 -0.99", "N -0.01 6.14 -1.00", "H -0.03 -2.85 0.02", "N -2.60 4.64 -0.99", "N 2.57 -1.34 -1.00", "Ti -1.74 0.17 -2.06", "H 5.12 3.14 0.02", "H -2.62 -1.34 0.02", "Ti 0.85 1.65 -2.04", "Ti -1.74 3.15 -2.05", "Ti 3.43 3.15 -2.07", "N -0.01 -2.83 -1.00", "N -2.60 -1.33 -0.99", "Ti -1.73 6.13 -2.07", "Ti 0.85 4.65 -2.07", "H 5.15 0.14 0.02"]}}, "as_the_other_functionals_relaxed_it": {"rev-vdW-DF2": {"lattice_longer_by_percent": 0.1, "distance_from_its_H_to_H_ang": 2.06}, "vdW-DF2": {"lattice_longer_by_percent": 2.5, "distance_from_its_H_to_H_ang": 2.11}}, "orbital_levels_from_the_vacuum_eV": {"about": "An empty level within 1.2 eV of the vacuum is left out.", "r²SCAN+rVV10": {"free_adsorbate": {"highest_filled": -5.28}}}, "runs_below": "They are those on the slab with its adsorbate, and any that ran out of memory. The references' had like inputs, and are left out with their warnings. The first steps were stopped after six on purpose, which the DFT code can call a failure.", "run_times": ["relaxations with a learned potential, and not DFT (146 atoms): 55 s on one shared H100.", "search for poses with the learned potential PET-MAD-S 1.6.0 and D3, 2 runs (146 atoms): 2,108 to 2,500 s each on 16 vCPUs (AMD EPYC).", "r²SCAN+rVV10 first steps from several poses in the DFT code, 4 runs (146 atoms): 728 to 1,666 s each on 8 vCPUs (AMD EPYC).", "r²SCAN+rVV10 relaxation, 5 runs (146 atoms): 148 to 1,375 s each on 8 vCPUs (AMD EPYC, Intel Xeon).", "run in the DFT code that needed more memory, 2 runs: 398 to 971 s each on 8 vCPUs (AMD EPYC).", "r²SCAN+rVV10 single point (146 atoms): 574 s on 16 vCPUs (AMD EPYC).", "r²SCAN+rVV10 single point, 3 runs (146 atoms): 680 to 853 s each on 8 vCPUs (AMD EPYC).", "rev-vdW-DF2 relaxation (146 atoms): 884 s on 8 vCPUs (AMD EPYC).", "rev-vdW-DF2 single point (146 atoms): 181 s on 8 vCPUs (AMD EPYC).", "vdW-DF2 relaxation (146 atoms): 683 s on 8 vCPUs (Intel Xeon).", "vdW-DF2 single point (146 atoms): 125 s on 16 vCPUs (AMD EPYC)."]}